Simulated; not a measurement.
{"formula": "HgGa2S4", "space_group": "I-4", "property": "the band gap in LAK, TASK, mTASK or HLE17, semilocal stand-ins for a hybrid", "method": {"name": "a meta-GGA made for gaps, starting from the crystal as relaxed in r²SCAN", "program": "VASP 6.6.1", "settings": {"functional": "HLE17"}, "run_in": "HLE17", "in_general": "Each meta-GGA is self-consistent on the ground state's structure and magnetic order, without spin–orbit coupling. In our tests against measured gaps, mean errors for s–p semiconductors and wide-gap insulators were: TASK +0.1 and −0.5 eV, mTASK +0.4 and +0.5, LAK −0.2 and −2.4, HLE17 −0.3 and −1.7, and r²SCAN −0.6 and −2.5. All were low for oxides with empty d shells, and TASK averaged −0.7 in oxides and fluorides. VASP gives the levels, and our own scripts find the band edges. Any check in GPAW calls Libxc through a wrapper of our own for LAK and HLE17, and makes some of its PAW files afresh.", "caveats": ["HLE17's authors scaled its exchange and correlation empirically, partly to match semiconductors' measured band gaps, and this crystal may have been among those used."]}, "values": {"band_gap_in_HLE17_in_eV": 2.27, "excess_of_the_least_direct_gap_over_the_band_gap_in_HLE17_in_eV": 0}, "structure": {"cell": {"a": 5.588, "c": 10.26}, "sites": [["Hg", "2a", 0, 0, 0], ["Ga", "2b", 0, 0, 0.5], ["Ga", "2c", 0, 0.5, 0.25], ["S", "8g", 0.2306, 0.2269, 0.6365]], "relaxed_in": "r²SCAN", "starting_structure": "a measured one from the Crystallography Open Database"}, "notes_on_the_results": {"notes": ["Band gap in HLE17, by VASP, on the structure that r²SCAN gave: 2.27 eV, direct, at Γ.", "Band gap in r²SCAN itself, by our DFT code in the ground state: 2.05 eV, direct, at Γ."]}, "run_times": {"this_calculation": ["VASP, HLE17 ground state and band-edge search (7 atoms, 4×4×4 k-mesh): 2.5 min on 16 vCPUs (Intel Xeon)."]}}